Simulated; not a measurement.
{"formula": "SrNb2V2O11", "space_group": "Cm", "property": "spin–orbit splittings at the band edges", "method": {"name": "r²SCAN with spin–orbit coupling", "program": "dft", "known_error": "In our tests on 11 semiconductors with no atom heavier than tellurium, r²SCAN's split-off energies were typically 5% under the measured ones (in Carrier and Wei, arXiv:cond-mat/0403409), while its gaps are usually too narrow, and its spin splittings have had only one test against measurement (Sakano et al., arXiv:1205.3005)."}, "notes": ["The bands, and so the gap, were made self-consistent with spin–orbit coupling, with no atom moved.", "Coordinates of k are in the reciprocal axes of the conventional cell.", "The remaining notes are on the crystal's structure and ground state.", "In our tests on thirteen oxides of pentavalent V, the gap in r²SCAN was from 13% narrower than the measured one to 30% wider, and more often wider."], "values": {"r²SCAN_gap_without_the_coupling_eV": 2.73, "r²SCAN_gap_with_the_coupling_eV": 2.71, "valence_top_at": "near k = (0, 0, 0.02)", "conduction_bottom_at": "near k = (0, 0, 0.02)", "valence_spin_splitting_meV": 0, "valence_spin_splitting_coefficient_α_eV_Å": "under 0.05", "conduction_spin_splitting_meV": 3, "conduction_spin_splitting_coefficient_α_eV_Å": 0.13}, "measured": ["Measured: band gap 2.01 eV (powder, UV-vis diffuse reflectance)."], "structure": {"cell": {"a": 9.524, "b": 5.552, "c": 9.503, "beta": 109.21}, "sites": [["Sr", "2a", 0, 0, 0], ["Nb", "2a", 0.0863, 0, 0.3896], ["Nb", "2a", 0.827, 0, 0.6116], ["V", "2a", 0.366, 0, 0.1851], ["V", "2a", 0.5735, 0, 0.8156], ["O", "2a", 0.2328, 0, 0.2717], ["O", "2a", 0.2718, 0, 1.0065], ["O", "2a", 0.5984, 0, -0.0058], ["O", "2a", 0.7466, 0, 0.7897], ["O", "2a", 0.9266, 0, 0.4685], ["O", "4b", 0.1918, 0.2505, 0.5165], ["O", "4b", 0.4746, 0.2593, 0.2262], ["O", "4b", 0.4743, 0.2592, 0.7444]], "relaxed_in": "r²SCAN", "starting_structure": "a calculated one from the Open Quantum Materials Database"}, "ground_state": {"method": "r²SCAN", "program": "dft", "energy_above_hull_meV_per_atom": 0, "magnetic_order": "none"}, "notes_on_the_results": {"notes": ["Without the coupling, neither edge is a threefold level that lies clear of the other bands, so no split-off energy is given.", "Spins at the valence edge: the band's two branches lie within 1 meV of each other. Near Γ they have no splitting that is linear in k, or one with a coefficient under 0.05 eV Å.", "Spins at the conduction edge: the band's two branches lie 3.2 meV apart. The edge lies 0.012 Å⁻¹ from Γ, where time reversal makes them meet, and under 1 meV lower than the band there. Near Γ they part by 2αk, with a linear coefficient α of 0.13 eV Å along [0 1 0] and next to nothing across it. The spins keep mostly to one axis, along [1 0 2]. Their component along it makes up 99% of their squared length, with each direction of k weighted by its splitting squared."]}, "run_times": {"this_property": ["r²SCAN+SOC single point with band energies (16 atoms, 32 k-points, with a search for the band edges): 5.5 min on 16 vCPUs (AMD EPYC)."]}}